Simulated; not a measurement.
{"formula": "CeSe4Br6", "space_group": "P-1", "property": "spin–orbit splittings at the band edges", "method": {"name": "r²SCAN with spin–orbit coupling", "program": "dft", "known_error": "In our tests on 11 semiconductors with no atom heavier than tellurium, r²SCAN's split-off energies were typically 5% under the measured ones (in Carrier and Wei, arXiv:cond-mat/0403409), while its gaps are usually too narrow, and its spin splittings have had only one test against measurement (Sakano et al., arXiv:1205.3005)."}, "notes": ["The bands, and so the gap, were made self-consistent with spin–orbit coupling, with no atom moved.", "The crystal has an inversion, which with time reversal keeps every level twofold, so no band's spins are split.", "Coordinates of k are in the reciprocal axes of the conventional cell.", "The remaining notes are on the crystal's structure and ground state.", "r²SCAN leaves the 4f electron of trivalent Ce at the Fermi level, which can make an insulator a metal. A partly filled 4f shell has several states in r²SCAN, and a calculation can end in one that is up to 0.1 eV per atom above the lowest."], "caution": "The crystal's structure or ground state is in some doubt; see the notes after the results.", "structure": {"cell": {"a": 6.767, "b": 7.007, "c": 7.704, "alpha": 93, "beta": 99.53, "gamma": 100.06}, "sites": [["Ce", "1a", 0, 0, 0], ["Se", "2i", 0.3025, 0.5413, 0.3613], ["Se", "2i", 0.37, 0.2879, 0.5295], ["Br", "2i", 0.0757, 0.8226, 0.6854], ["Br", "2i", 0.1941, 0.3538, 0.9209], ["Br", "2i", 0.3676, 0.934, 0.1899]], "relaxed_in": "r²SCAN+rVV10", "starting_structure": "a calculated one from the Alexandria database"}, "values": {"r²SCAN_gap_without_the_coupling_eV": 1.07, "r²SCAN_gap_with_the_coupling_eV": 1.03, "valence_top_at": "near k = (0.18, 0.04, −0.42)", "conduction_bottom_at": "zone-boundary point k = (0.5, −0.5, 0)", "valence_spin_splitting_meV": 0, "valence_spin_splitting_coefficient_α_eV_Å": 0, "conduction_spin_splitting_meV": 0, "conduction_spin_splitting_coefficient_α_eV_Å": 0}, "ground_state": {"method": "r²SCAN+rVV10", "program": "dft", "energy_above_hull_meV_per_atom": 14, "magnetic_order": "none"}, "notes_on_the_results": {"notes": ["Without the coupling, neither edge is a threefold level that lies clear of the other bands, so no split-off energy is given.", "The remaining notes are on the crystal's structure and ground state.", "In our tests on crystals of molecules, so narrow a gap in r²SCAN+rVV10 was typically 25 to 40% narrower than HSE06's, which may itself be too narrow.", "Its Ce comes out tetravalent, with no moment, which is doubtful in a compound without N, O, F or Cl: in our tests Ce was trivalent in all 30 such compounds that had a gap and a measured structure, though most of their formulas ask for that. So the real crystal, if it exists, may have moments on Ce, and then a narrower gap or none, whatever the method's usual error."]}, "run_times": {"this_property": ["r²SCAN single point (11 atoms, 36 k-points): 13 s on 4 vCPUs (Intel Xeon).", "r²SCAN single point (11 atoms, 120 k-points): 25 s on 16 vCPUs (Intel Xeon).", "r²SCAN single point with band energies (11 atoms, 36 k-points, bands at 113 k-points): 13 s on 16 vCPUs (Intel Xeon).", "r²SCAN single point with band energies, 2 runs (11 atoms, 36 k-points): 19 s (bands at 15 k-points) and 24 s (bands at 22 k-points) on 4 vCPUs (Intel Xeon).", "r²SCAN+SOC single point with band energies (11 atoms, 36 k-points, with a search for the band edges over many further k-points): 26 s on 16 vCPUs (Intel Xeon).", "Together these used 21 vCPU-minutes."]}}